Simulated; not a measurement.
{"formula": "SrAgScTe3", "space_group": "Pnma", "property": "point defect", "of": {"defect": "Te vacancy", "site": ["Te", "4c", 0.3987, 0.25, 0.0643]}, "method": {"name": "HSE06 supercell at one k-point, with the atoms held where r²SCAN+rVV10 left them after a search in PBEsol, and corrected for its size", "program": "VASP 6.6.1, with our DFT code for the band gap and the permittivities, and pydefect 0.10.1 for the correction", "known_error": "Seven anion vacancies' levels were 0.5 eV from measured ones on average."}, "notes": ["The remaining notes are on the crystal's structure and ground state.", "r²SCAN+rVV10 puts Cu's and Ag's filled d levels too high, so such a compound's gap is typically 0.6 to 1.1 eV too narrow, and can close.", "With spin–orbit coupling a gap in r²SCAN+rVV10 is usually too narrow, so it needn't be nearer the real one than the gap without."], "caution": "Some of these results are doubtful; see the notes after them.", "values": {"host_band_gap_eV": 1.15, "stable_charges": [2, 1, 0], "further_charges_may_be_stable": true, "transition_levels": [{"charges": "+2/+1", "above_valence_band_eV": null, "below_conduction_band_eV": null}, {"charges": "+1/0", "above_valence_band_eV": null, "below_conduction_band_eV": null}]}, "structure": {"cell": {"a": 14.368, "b": 4.301, "c": 11.276}, "sites": [["Ag", "4c", 0.0075, 0.25, 0.0859], ["Sr", "4c", 0.2756, 0.25, 0.5511], ["Sc", "4c", 0.4871, 0.25, 0.8296], ["Te", "4c", 0.1172, 0.25, 0.8683], ["Te", "4c", 0.1451, 0.25, 0.2616], ["Te", "4c", 0.3987, 0.25, 0.0643]], "relaxed_in": "r²SCAN+rVV10", "starting_structure": "a calculated one from the Open Quantum Materials Database"}, "ground_state": {"method": "r²SCAN+rVV10", "program": "our DFT code", "energy_above_hull_meV_per_atom": 0, "magnetic_order": "none"}, "notes_on_the_results": {"notes": ["Charges from +2 to 0 were calculated, in a supercell of 72 atoms whose images lie 11.3 Å apart. There, at one mean-value k-point, away from Γ, VASP relaxed seven defect structures with PBEsol, and then, with r²SCAN+rVV10, the best at each charge that the defect held. A relaxation stops, often at its first step in the second functional, once it is predicted to gain under 4 meV more in the first or 8 meV in the second, and that gain is counted. One that runs out of steps may have up to 50 meV left. The size correction (after Kumagai and Oba) uses a static permittivity taken as 14.7 to 19.1 by axis. In our DFT code's perturbation theory with r²SCAN a polar vibration is too near zero in frequency to fix the permittivity, and that vibration is taken as real and very soft. Of three sites it is on the one that is lowest at a charge of +2, by 0.20 and 0.28 eV in PBEsol. Its other charges were started only there, and on another site its levels may differ.", "VASP then ran HSE06 on two of the defect's structures and on the perfect cell, with the atoms held. Those are the states that were stable in r²SCAN or might become so, and the hybrid hasn't tested any other charge. The valence-band top is the perfect cell's highest level, moved by r²SCAN's step from its k-point to the true top, and the gap of 1.1 eV is HSE06's by our DFT code. These values leave out spin–orbit coupling, which narrows the ground state's gap by 0.16 eV.", "A carrier that is widely spread in r²SCAN isn't shown to be localised in the hybrid. In so small a cell its exchange with itself and the size correction then make its level too deep, so that isn't settled.", "As the Fermi level rises through the gap, the defect's charge goes from +2 to +1, then 0. (+2/+1) isn't settled, and came out 0.89 eV above the valence-band top and 0.26 eV below the conduction-band bottom. (+1/0) isn't settled: at a charge of 0, a further electron may well be held like the one before it, but this method can't show by how much. It isn't known whether the defect can turn negative.", "Counting from the valence-band top, the study from r²SCAN+rVV10's energies, in the same gap, has (+2/+1) not settled; (+1/0) not settled. Not all of that study's levels are settled.", "At a charge of +2, its 3 nearest Sc (at first 2.95 Å away) move about 0.3 Å outwards, and its 2 nearest Sr (at first 3.30 Å away) move about 0.1 Å outwards. At a charge of +1, with one unpaired electron and 76% of the atoms' spin on four Sc, its 3 nearest Sc (at first 2.95 Å away) move about 0.3 Å outwards, and its 2 nearest Sr (at first 3.30 Å away) move about 0.15 Å outwards.", "At a charge of +1 the structure wasn't relaxed in the hybrid, and may spread the electron too far in so polar a crystal, so its level may be deeper.", "The remaining notes are on the crystal's structure and ground state.", "The ground state's band edges weren't searched for again with spin–orbit coupling, so its gap with that may be too wide."]}, "run_times": {"this_property": ["Our DFT code, r²SCAN single point (24 atoms, 12 k-points): 25 s on 4 vCPUs (AMD EPYC).", "Our DFT code, r²SCAN single point (24 atoms, 56 k-points): 16 s on 16 vCPUs (AMD EPYC).", "Our DFT code, r²SCAN single point with band energies, 2 runs (24 atoms, 40 k-points): 15 s (bands at 4 k-points) and 51 s (bands at 64 k-points) on 16 vCPUs (AMD EPYC).", "Our DFT code, r²SCAN single point with band energies (24 atoms, 32 k-points, bands at 4 k-points): 75 s on 4 vCPUs (Intel Xeon).", "Our DFT code, HSE06 single point, 2 runs (24 atoms, 12 k-points): 2.7 to 2.9 min each on 32 vCPUs (Intel Xeon).", "Our DFT code, r²SCAN DFPT Γ-point phonons, permittivity and Born charges with their ground state (24 atoms, 56 k-points, 240-point k-mesh for the density and further k-points of its own for the field's response): 22 min on 16 vCPUs (Intel Xeon).", "pydefect, finite-size charge corrections, 12 runs: 2 to 6 s each on 4 vCPUs (AMD EPYC), summing to 35 s.", "Its runs, timed or not, include those on the perfect crystal, and the semilocal search for the defect's structures."]}}